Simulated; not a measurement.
{"formula": "Y6RhO12", "space_group": "R-3", "property": "magnetic ground state among collinear orders", "method": {"name": "r²SCAN", "program": "dft", "known_error": "On insulators without a U in our tests, it told rightly whether a magnet has a net moment or is an antiferromagnet in 124 of 135, missed measured ordered moments by 0.4 μB on average, and gave an order to 9 of 22 that really have none. Its competing phases and elements may have used one too. Put on one zero, their energies agreed within 0.13 meV per atom in nine of ten, but about one magnetic run in fifty ended in another state."}, "notes": ["The moments are spins alone, and a site's is that within a sphere whose radius is about 0.4 of its atom's shortest bond. That holds only a third to three quarters of a 4d or 5d ion's spin.", "A label such as O2 counts that element's sites, in the structure's order."], "caution": "Some of these results are doubtful; see the notes after them.", "values": {"magnetic_order": "antiferromagnetic", "kind_of_order_is_decided_in_this_method": true, "net_moment_μB_per_formula_unit": 0.0, "site_moments_μB": {"Rh": [1.31, -1.31], "O2": [0.17, -0.17]}, "list_of_orders": [{"order": "the ground state's order (spins opposed in 1/3 of the Rh–Rh pairs at 6.42 Å)", "energy_meV_per_magnetic_atom": -1.2}, {"order": "parallel spins", "energy_meV_per_magnetic_atom": 0}, {"order": "spins opposed in 2/3 of the Rh–Rh pairs at 6.42 Å", "energy_meV_per_magnetic_atom": 1.3}, {"order": "spins opposed in all of the Rh–Rh pairs at 6.42 Å", "energy_meV_per_magnetic_atom": 3.6}]}, "structure": {"cell": {"a": 9.731, "c": 9.332}, "sites": [["Y", "18f", 0.0438, 0.2559, 0.6445], ["Rh", "3a", 0, 0, 0], ["O", "18f", 0.0331, 0.2243, 0.4013], ["O", "18f", 0.0426, 0.1868, 0.8892]], "relaxed_in": "r²SCAN", "starting_structure": "a calculated one from the Alexandria database"}, "ground_state": {"method": "r²SCAN", "program": "dft", "energy_above_hull_meV_per_atom": 30}, "notes_on_the_results": {"notes": ["By their coarse meshes of k-points, the list's energies can be several meV off.", "Spins are opposed in 1/3 of the Rh–Rh pairs at 6.42 Å and in 2/3 at 8.38 Å. The spins form alternating (101) layers, 6.3 Å apart. With its spins parallel, the net moment is 3.00 μB per formula unit, which counts the spin outside the spheres too.", "This is the lowest state found from five collinear starts. The list's distances and energies, per Rh, are from rougher runs with fewer k-points, on the structure relaxed from parallel spins. With the full k-points, and relaxed only where that promised a gain, this state lies 1.2 meV per Rh below parallel spins. Relaxing this order promised next to no gain, so its structure is the one to which the parallel start relaxed. The list leaves out the state without moments, which lies at +782.", "Without a U, the gap in r²SCAN of a compound with moments on an open d shell can be several times too narrow.", "The ground state leaves out spin–orbit coupling, which is strong on Rh, and can change or remove the moments, and with them the order and any gap."]}}